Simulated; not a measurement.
{"formula": "Sr3RhP2", "space_group": "Pnma", "property": "plasma frequency and Fermi velocity", "method": {"name": "r²SCAN+rVV10", "program": "The DFT code and BoltzTraP2 26.3.1", "known_error": "In our tests on 28 metals, its plasma frequencies missed the measured ones by 13% in the median and were mostly too high, most of all in the magnets Fe and FeSn, at 1.7 and 2.6 times the measured."}, "notes": ["BoltzTraP2 interpolated the bands from 180 irreducible k-points. The sums over the Fermi surface are at 300 K, without spin–orbit coupling. The plasma frequency is Drude's, unscreened. All electrons are taken to have one mean free path λ, which isn't calculated. Correlations that make electrons heavier are left out."], "caution": "Some of these results are doubtful; see the notes after them.", "structure": {"cell": {"a": 11.822, "b": 4.242, "c": 12.234}, "sites": [["Sr", "4c", 0.0634, 0.25, 0.1199], ["Sr", "4c", 0.2025, 0.25, 0.8006], ["Sr", "4c", 0.3815, 0.25, 0.0508], ["Rh", "4c", 0.1266, 0.25, 0.3589], ["P", "4c", 0.2995, 0.25, 0.4795], ["P", "4c", 0.4665, 0.25, 0.8129]], "relaxed_in": "r²SCAN+rVV10", "starting_structure": "a calculated one from the Alexandria database"}, "values": {"plasma_frequency_eV": 2.04, "rms_fermi_velocity_1e5_m_per_s": 3.41, "resistivity_times_mean_free_path_1e-16_ohm_m2": 43.7, "lowest_plasma_frequency_eV": 0.35, "highest_plasma_frequency_eV": 3.48, "resistivity_times_mean_free_path_along_best_axis_1e-16_ohm_m2": 15.4, "resistivity_times_mean_free_path_along_worst_axis_1e-16_ohm_m2": 732}, "ground_state": {"method": "r²SCAN+rVV10", "program": "dft", "energy_above_hull_meV_per_atom": 82, "magnetic_order": "none"}, "notes_on_the_results": {"notes": ["The plasma frequency is 3.48 eV along b, 0.49 along a and 0.35 along c, with a root mean square of 2.04. On their own k-mesh, these sums have 0.35 states per eV and atom at the Fermi level.", "The resistivity times λ is 15.4 × 10⁻¹⁶ Ω m² along b, 439 along a and 732 along c, with a harmonic mean of 43.7.", "Its free electrons move almost only along one direction. Such a metal often opens a gap by a Peierls distortion, which needs a larger cell or less symmetry than the relaxation allows."]}, "run_times": {"this_property": ["r²SCAN+rVV10 single point with band energies, 5 runs (24 atoms, 84 k-points): from 47 s (bands at 32 k-points) to 2.3 min (bands at 320 k-points) on 16 vCPUs (Intel Xeon), summing to 6.3 min.", "BoltzTraP2, band interpolation and Boltzmann transport, 3 runs (24 atoms, 8 bands): from 2 s (32 irreducible k-points) to 2 s (180 irreducible k-points) on 4 vCPUs (AMD EPYC), summing to 6 s.", "Together these used 1.7 vCPU-hours."]}}